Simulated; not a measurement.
{"fragment": "I", "formula": "I", "covered_by": "Si*, 9 in the cell, or 7.3 a nm²", "face": "tetragonal MoSi₂(112)", "about": "Part of a network of reactions for the thermal atomic layer deposition of MoSi2 on itself. The slab was cut from the crystal at rev-vdW-DF2's lattice (a = 3.215, c = 7.867 Å), and is 8.3 Å thick, with its lowest 57% of atoms held and Si outermost. In rev-vdW-DF2 it had the lowest surface energy of 19 endings of 9 low-index faces that aren't polar, each in its smallest cell, at chemical potentials midway between those of the film's equilibria with its two neighbouring solids. In rev-vdW-DF2's tests of this slab with Cl, CO and an adatom, a finer k-mesh than the energies' moved an energy of adsorption by up to 0.02 eV (1.8%), a wider cell (where the site was the same) by 0.03 eV (2.3%), and more held layers by 0.09 eV (7.4%), where the percentages are of those energies' mean size. Its outer atoms shift off their symmetric places, in patterns that lie within 0.02 eV a cell of one another. The film is taken to be this form of the crystal, though it may grow in another, or be amorphous.", "method": "Plane-wave PAW DFT in our DFT code. rev-vdW-DF2 made the structures and vibrations, from starts that learned potentials proposed, and r²SCAN+rVV10, optB88-vdW and RPBE are single points on those structures. optB88-vdW is close kin to rev-vdW-DF2, so their agreement shows little. RPBE has no dispersion, so it binds large fragments too weakly, to the slab and to each other. A star marks what is adsorbed. Energies are electronic, with no zero-point energy unless they say so. PET-MAD ran with D3 dispersion. The slab is Mo24Si60, with its lowest 48 atoms held, in a cell of 1.24 nm² by 25 Å, with a dipole correction. Its k-mesh is 2×2 shifted for structures and 3×3 for energies, which are extrapolated from a Gaussian smearing of 0.2 eV. Each energy had a search for lower electronic states. rev-vdW-DF2's also tested for a magnet, and the other methods have spin only where it found one. In a bond or a structure the slab's atoms are marked (s) and the layer's (l), and z is from the slab's highest atom under the layer alone. Atoms count as bonded within 1.22 times the sum of their covalent radii plus 0.1 Å, and hollows of different stacking aren't told apart. Wavenumbers are with the slab held still, so by the reduced mass the stretch of a bond to one of its atoms is too low, by up to about half where that atom is much the lighter. The layer is held still too, so the stretch of a heavy atom's bond to one of its light atoms can be several times too low. The layer serves as the surface. Its atoms stay near their places in the lowest arrangement found in which all touch the slab, and none of the slab's moves by over about 1.8 Å. Each energy is taken against that layer alone. Whatever the equation names is added to the whole layer. Whether such a layer would form, or last at a process's temperature, isn't tested here.", "the_layer_alone_in_rev-vdW-DF2": {"copies_by_their_bonds": {"Si to 1 Mo and 3 Si": 4, "Si to 1 Mo and 1 Si": 2, "Si to 1 Mo and 2 Si": 2, "Si to 2 Mo and 5 Si": 1}, "contacts_of_bonding_length_between_copies": {"Si–Si": 6}, "it_rebuilds_the_face": "It moves atoms of the slab by up to about 1.8 Å."}, "known_errors": ["Against 9 binding energies of H, O and small molecules on Ru, Rh and Ir, derived from measurements, the mean absolute error was 0.33 eV (29% of the mean size) in rev-vdW-DF2, 0.49 (43%) in r²SCAN+rVV10, 0.33 (29%) in optB88-vdW and 0.29 (25%) in RPBE. In rev-vdW-DF2, all of them were too strong. RPBE's error is mostly that of NH₃ and two alkanes, which it binds too weakly or not at all. In rev-vdW-DF2, 7 differences between them of over 0.2 eV (0.61 on average) were 25% off, and 100% had the right sign. So rev-vdW-DF2 missed our pass mark (0.2 eV and 25%, with differences under 50% off and 85% right in sign). Trends between faces are barely tested. No measured case had a halogen, a precursor or a large ligand, or was on Mo or a compound.", "That check is of clean faces. Among spectators only two values were checked, water's binding among O on Ru and CO's barrier to burning among O on Rh (with 0.44 of a layer, against the measured 0.5), and the mean absolute error was 0.18 eV (20% of the mean size) in rev-vdW-DF2, 0.33 (37%) in r²SCAN+rVV10, 0.18 (21%) in optB88-vdW and 0.27 (30%) in RPBE. These are too few for a pass.", "A lower arrangement may exist. A fragment that is no step's reactant has seldom had such a start.", "Of 161 random states and tops on covered faces, a search twice as long from another seed found one lower by over 0.1 eV for 29 (18%), by 1.12 eV at most, and only a higher one for 25. It found one for 1 of the 2 that had none.", "In 14 random cases with no spin in the narrower cells, VASP's r²SCAN+rVV10 gave the saddles' heights over their two ends within 0.008 eV of this program's on average (1.0% of their mean size), and 0.04 eV at worst."], "search": "The learned potential PET-MAD relaxed 32 starts. Another learned potential relaxed the lowest again, with more starts. DFT relaxed 3 of the proposed structures.", "reaction": "I(g) → I*", "its_energy_eV": {"covered": {"rev-vdW-DF2": -2.59, "r²SCAN+rVV10": -2.73, "optB88-vdW": -2.57, "RPBE": -2.1, "range": "0.63 eV, 25% of their mean size (0.16 eV without RPBE)", "signs": "agree"}, "clean": {"rev-vdW-DF2": -2.72, "r²SCAN+rVV10": -2.79, "optB88-vdW": -2.73, "RPBE": -2.32}}, "rise_from_the_clean_face_eV": {"rev-vdW-DF2": 0.12, "r²SCAN+rVV10": 0.07, "optB88-vdW": 0.16, "RPBE": 0.22, "range": "0.15 eV, 105% of their mean size (0.09 eV without RPBE)", "signs": "agree"}, "in_rev-vdW-DF2": {"bonded": "I to 1 Si", "bonded_on_the_clean_face": "I to 1 Si", "bonds_to_the_slab_Å": {"I1–Si(l)": [2.55]}, "bader_charge_e": -0.44, "work_function_eV": {"the_layer_alone": 4.62, "with_it": 4.68}, "structure_Å": "I1 0.00 0.00 2.74; Si(l) -1.08 -0.39 0.47"}, "notes_on_the_results": {"doubts": ["I* moves an atom of the slab or the layer by 1.0 Å, so it doesn't simply lie on the face as that was cut."]}, "run_times": ["a search for a fragment's layers with the learned potential PET-MAD (113 atoms): 2,237 s on 16 vCPUs (AMD EPYC).", "anneals by molecular dynamics, and relaxations with a learned potential, and not DFT (93 atoms): 83 s on one shared H100.", "relaxations with a learned potential, and not DFT, 2 runs (93 to 94 atoms): 1 to 4 s each on one shared H100.", "rev-vdW-DF2 relaxation of a slab in our DFT code, 8 runs (93 to 94 atoms): 57 to 211 s each on 16 vCPUs (AMD EPYC, Intel Xeon).", "rev-vdW-DF2 single point on a slab in our DFT code, with a search for lower electronic states, 5 runs (93 to 94 atoms): 17 to 873 s each on 16 vCPUs (AMD EPYC, Intel Xeon).", "a search for a fragment's poses with the learned potential PET-MAD (94 atoms): 72 s on 16 vCPUs (AMD EPYC).", "r²SCAN+rVV10 single point on a slab in our DFT code, with a search for lower electronic states, 3 runs (93 to 94 atoms): 89 to 122 s each on 16 vCPUs (AMD EPYC).", "optB88-vdW single point on a slab in our DFT code, with a search for lower electronic states, 3 runs (93 to 94 atoms): 37 to 69 s each on 16 vCPUs (AMD EPYC, Intel Xeon).", "RPBE single point on a slab in our DFT code, with a search for lower electronic states, 3 runs (93 to 94 atoms): 24 to 56 s each on 16 vCPUs (AMD EPYC, Intel Xeon).", "rev-vdW-DF2 force constants of an adsorbate by finite differences in our DFT code (94 atoms): 103 s on 16 vCPUs (Intel Xeon)."]}